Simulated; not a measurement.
{"property": "core-level binding energies and their shifts (XPS)", "surface": "bare InP(110)", "species": "Si2Cl6 (hexachlorodisilane), after a reaction on the surface. It is split into Cl5Si2 (bonded to the surface's P) and Cl (bonded to the surface's In). Within the adsorbate 1 Si–Cl bond opened.", "structure_from": "r²SCAN+rVV10 in our DFT code relaxed it, after a search with a learned potential. That search was for the whole adsorbate and met this product on the way, so other products may lie lower, and the barrier to it wasn't calculated. In that functional it lies at -1.70 eV from the clean slab and the free adsorbate.", "series": ["Core levels of the products of the adsorption of Si2Cl6 on the bare (110) faces of zinc-blende semiconductors, changing the compound"], "slab": "The slab was cut from the bulk crystal, with 5 atomic layers and a bare, relaxed back. The lowest 2 are held. Here its cell has 30 In, 30 P, 2 Si and 6 Cl in all, on 1.47 nm², which makes 0.68 of the added species per nm².", "definition": "A binding energy is the energy that takes one electron out of that atom's core shell, with the other electrons relaxed and the nuclei held, as in the main line of an X-ray photoelectron spectrum (XPS). It counts from the clean face's vacuum level, with the substrate's own lines held where they are on the clean face, as spectra are aligned in practice. A measured spectrum counts from the sample's Fermi level, and so lies several eV lower, so it's the distances between the lines here, the substrate's included, that compare with one. A shift is this line less the other, so that a positive one is a higher binding energy. Its initial-state part is the change in the depth of the shell's Kohn–Sham level without a hole, and its final-state part is the rest, which is negative where the hole is better screened. Satellites, multiplets and vibrations are left out.", "method": "Plane-wave PAW DFT in VASP 6.6.1, in r²SCAN, HSE06 and PBEsol, all on that one structure, with a cutoff of 450 eV, real-space projectors, Gaussian smearing of 0.05 eV, a shifted 2×2 mesh, and the Coulomb kernel cut off across the vacuum. The PAW files are In_d, P_GW, Si_GW and Cl_GW. Each energy is the difference of two self-consistent total energies, with and without the hole (ΔSCF). The hole is spherical and has no spin, and the rest of the core is frozen. The runs have no spin. The electron leaves the slab. Our own classical correction turns the thin slab, with a hole in every cell, into a thick solid with one hole. It treats the hole as a charge in a layered dielectric (after Komsa and Pasquarello, Phys. Rev. Lett. 110, 095505, 2013), whose permittivity is the slab's own answer to a field in r²SCAN. With a hole the bands' fillings are held, with few or no empty bands, so VASP's warnings of too few bands and of their order are expected. The energy is minimised until a step gains under 3 meV, or for at most 16 steps (twice, if those still gain over 30), in PBEsol from the ground state's orbitals, and then in each other functional from the last one's. That aims at the state which grows out of the ground state, though where the hole pulls an empty level down, electrons can drift into it. HSE06 took one point of that mesh, plus r²SCAN's change from there to the whole mesh. Charges are Bader's, from critic2, and count the hole's own. They're only a rough guide to a shift, since a hole makes its atom's basin swell, and the border between two atoms of one element moves easily. So a species' gain of Bader electrons overstates what the hole draws from the slab, most of all where its atom is bonded to the surface. A bond here is a distance within about 0.4 Å of the sum of two covalent radii.", "scale": "The calculation gives only differences, so each functional is made to match one measured line of each element, which no shift depends on: Si 2p3/2 at 107.1 eV in SiH4 gas (our estimate from the 107.3 eV that Ozaki et al., 2016 give for Si 2p, which we take for the doublet's centre); Cl 2p3/2 at 207.39 eV in HCl gas (as given by Beach, 1985); In 3d5/2 at 443.9 eV from the Fermi level in indium (as given by the X-Ray Data Booklet), with HSE06 made to match r²SCAN on InMe3 gas instead; P 2p3/2 at 137.04 eV in PH3 gas (our estimate from the 136.87 eV of Perry et al., 1974, on a later calibration). ", "known_errors": "Our lab check was on bare and ended faces of Si, Ge, diamond and SiC, small organic molecules on Si and Ge, and bare III–V faces. r²SCAN missed 31 measured shifts between two lines of one element in one sample by 0.12 eV on average, or 25% of their mean size (HSE06 by 0.12 eV and PBEsol by 0.14 eV), and by 0.6 at most, and had the right sign in 24 of the 25 of 0.2 eV or more. It missed 6 distances between lines of unlike elements by 0.17 eV on average, or 0.06% (HSE06 by 0.16 eV and PBEsol by 0.24 eV), and by 0.3 at most. In a change of those from one species or surface to another it missed by 0.23 eV, or 25% of the changes' mean size. That met our own marks. It had no case like this one, with such a species on this sort of substrate, so these values' errors may be larger. The scale of In is set in a metallic crystal, and carries over to other materials less well. On such scales r²SCAN's binding energies of gases were off from measurements by -0.1 to +0.1 eV for Sn, -1.2 to -0.3 eV for Ti, -1.1 to -0.3 eV for Cr, +0.3 to +0.4 eV for Fe and +0.2 to +0.9 eV for Co (at most 0.3%), and no other element was tested. A distance between such a line and another element's has that error too, and shifts between like compounds should be surer. On the molecules by which we chose the PAW files, r²SCAN's shifts differed on average from those of all-electron PySCF, whose whole core relaxes, by 0.18 eV for Si (7%; 6 molecules; 0.11 eV in the final-state part alone), 0.09 eV for Cl (3%; 7 molecules; 0.03 eV in the final-state part alone), 0.04 eV for In (2%; 3 molecules; 0.08 eV in the final-state part alone) and 0.25 eV for P (7%; 6 molecules; 0.10 eV in the final-state part alone). In tests on a few insulators and semiconductors, a line moved by 0.03 eV on average and 0.16 at most with the holes twice as far apart, at the same coverage (21 holes, in PBEsol); by 0.03 eV on average and 0.10 at most with a thicker slab (9 holes, in PBEsol); by 0.01 eV on average and 0.08 at most with a finer k-mesh (15 holes, in PBEsol); by 0.03 eV on average and 0.13 at most with a cutoff of 600 eV and exact projectors (9 holes, in r²SCAN). Between our thin slabs of one compound, the distance of the substrate's own lines from each other varies by up to about 0.4 eV (0.7 in SrTiO₃). No shift of a surface species from a free molecule was checked against measurements, and such a one also has the error of the face's vacuum level. The lines are for this coverage, and include the field of the species in the other cells. In three PBEsol tests outside metals, a quarter of the coverage moved a line by 0.14 to 0.37 eV, or 14 to 27% of the species' change to the vacuum level. A line also depends on its structure: bonds 0.02 Å shorter moved one molecule's Hf 4f by 0.22 eV.", "substrate": {"about": "Its own lines are of a hole on one atom near the clean slab's middle, which is only 4 Å under its outermost atoms, moved by their initial-state shifts to the mean of that element's atoms there.", "binding_energy_eV": {"In 3d5/2": {"r²SCAN": 449.21, "HSE06": 449.18, "PBEsol": 449.12}, "P 2p3/2": {"r²SCAN": 133.32, "HSE06": 133.34, "PBEsol": 133.51}}, "electronic_permittivity_in_the_slab's_middle_in_r²SCAN": 9.9, "change_of_the_vacuum_level_from_the_clean_face's_in_r²SCAN_eV": 0.15}, "lines": [{"line": "Si 2p3/2", "atom": "Si1", "which_is": "Si in Cl5Si2, bonded to 2 Cl and Si, and to P of the surface", "atoms_like_it_with_itself": 1, "bond_lengths_ang": {"Cl": [2.05, 2.09], "Si": [2.38], "surface P": [2.2]}, "height_over_the_clean_face's_outermost_heavy_atom_ang": 1.5, "binding_energy_eV": {"r²SCAN": 107.07, "HSE06": 107.17, "PBEsol": 106.91}, "shifts": [{"from": "free Si2Cl6's Si bonded to 3 Cl and Si", "eV": {"r²SCAN": -2.11, "HSE06": -2.13, "PBEsol": -2.14}, "initial-state_part_in_r²SCAN_eV": -0.26, "final-state_part_in_r²SCAN_eV": -1.85}], "in_r²SCAN": {"bader_charge_without_and_with_the_hole_e": [2.04, 0.68], "species'_gain_of_bader_electrons_with_the_hole": 1.04, "correction_for_the_hole's_images_already_included_eV": 2.35}}, {"line": "Cl 2p3/2", "atom": "Cl2", "which_is": "Cl, bonded to In of the surface", "atoms_like_it_with_itself": 1, "bond_lengths_ang": {"surface In": [2.39]}, "height_over_the_clean_face's_outermost_heavy_atom_ang": 1.7, "binding_energy_eV": {"r²SCAN": 202.63, "HSE06": 202.56, "PBEsol": 202.64}, "shifts": [{"from": "free Si2Cl6's Cl bonded to Si", "eV": {"r²SCAN": -3.83, "HSE06": -3.91, "PBEsol": -3.78}, "initial-state_part_in_r²SCAN_eV": -1.94, "final-state_part_in_r²SCAN_eV": -1.89}], "in_r²SCAN": {"bader_charge_without_and_with_the_hole_e": [-0.64, 0.05], "species'_gain_of_bader_electrons_with_the_hole": 0.25, "correction_for_the_hole's_images_already_included_eV": 2.32}}, {"line": "Si 2p3/2", "atom": "Si3", "which_is": "Si in Cl5Si2, bonded to 3 Cl and Si", "atoms_like_it_with_itself": 1, "bond_lengths_ang": {"Cl": [2.02, 2.03, 2.09], "Si": [2.38]}, "height_over_the_clean_face's_outermost_heavy_atom_ang": 3.0, "binding_energy_eV": {"r²SCAN": 107.92, "HSE06": 108.01, "PBEsol": 107.72}, "shifts": [{"from": "free Si2Cl6's Si bonded to 3 Cl and Si", "eV": {"r²SCAN": -1.26, "HSE06": -1.29, "PBEsol": -1.33}, "initial-state_part_in_r²SCAN_eV": 0.17, "final-state_part_in_r²SCAN_eV": -1.43}], "in_r²SCAN": {"bader_charge_without_and_with_the_hole_e": [2.07, 1.37], "species'_gain_of_bader_electrons_with_the_hole": 0.32, "correction_for_the_hole's_images_already_included_eV": 2.56}}, {"line": "Cl 2p3/2", "atom": "Cl4", "which_is": "Cl in Cl5Si2, bonded to Si", "atoms_like_it_with_itself": 5, "bond_lengths_ang": {"Si": [2.05]}, "height_over_the_clean_face's_outermost_heavy_atom_ang": 2.3, "binding_energy_eV": {"r²SCAN": 204.91, "HSE06": 204.87, "PBEsol": 204.81}, "shifts": [{"from": "free Si2Cl6's Cl bonded to Si", "eV": {"r²SCAN": -1.54, "HSE06": -1.59, "PBEsol": -1.61}, "initial-state_part_in_r²SCAN_eV": 0.02, "final-state_part_in_r²SCAN_eV": -1.56}], "in_r²SCAN": {"bader_charge_without_and_with_the_hole_e": [-0.74, -0.01], "species'_gain_of_bader_electrons_with_the_hole": 0.34, "range_of_the_like_atoms'_initial-state_shifts_from_this_one_eV": [-0.05, 0.46], "correction_for_the_hole's_images_already_included_eV": 2.43}}, {"line": "In 3d5/2", "atom": "In5", "which_is": "surface In bonded to 3 P, and to Cl of the species", "atoms_like_it_with_itself": 1, "bond_lengths_ang": {"P": [2.51, 2.54, 2.66], "species Cl": [2.39]}, "height_over_the_clean_face's_outermost_heavy_atom_ang": -0.3, "binding_energy_eV": {"r²SCAN": 449.29, "HSE06": 449.26, "PBEsol": 449.18}, "shifts": [{"from": "the substrate's own line", "eV": {"r²SCAN": 0.08, "HSE06": 0.08, "PBEsol": 0.06}, "initial-state_part_in_r²SCAN_eV": -0.21, "final-state_part_in_r²SCAN_eV": 0.29}], "in_r²SCAN": {"bader_charge_without_and_with_the_hole_e": [1.09, 1.28], "correction_for_the_hole's_images_already_included_eV": 2.14}}, {"line": "P 2p3/2", "atom": "P6", "which_is": "surface P bonded to 3 In, and to Si of the species", "atoms_like_it_with_itself": 1, "bond_lengths_ang": {"In": [2.57, 2.58, 2.66], "species Si": [2.2]}, "height_over_the_clean_face's_outermost_heavy_atom_ang": -0.4, "binding_energy_eV": {"r²SCAN": 133.92, "HSE06": 133.96, "PBEsol": 134.03}, "shifts": [{"from": "the substrate's own line", "eV": {"r²SCAN": 0.6, "HSE06": 0.62, "PBEsol": 0.52}, "initial-state_part_in_r²SCAN_eV": 0.24, "final-state_part_in_r²SCAN_eV": 0.36}], "in_r²SCAN": {"bader_charge_without_and_with_the_hole_e": [-1.2, -1.13], "correction_for_the_hole's_images_already_included_eV": 2.19}}], "agreement_of_the_functionals": {"shifts_whose_sign_they_agree_on": 5, "shifts_whose_sign_they_disagree_on": 0, "other_shifts_within_0.1_eV_of_zero_in_one_or_more": 1, "their_mean_span": "0.07 eV, or 4% of the shifts' mean size"}, "clean_face's_top_atoms'_binding_energies_in_r²SCAN_eV": ["P bonded to 3 In, 0.0 Å deep: 133.15", "In bonded to 3 P, 0.7 Å deep: 449.51"], "structure": {"about": "In Å, with z along the outward normal. The atoms with lines are numbered, and the rest of the species and the slab's nearest atoms follow.", "cell_ang": [[12.486, 0.0, 0.0], [0.0, 11.772, 0.0], [0.0, 0.0, 24.0]], "atoms": ["Si1 0.00 0.00 0.00", "Cl2 -2.20 -3.54 0.19", "Si3 0.96 -1.56 1.52", "Cl4 -1.75 0.72 0.78", "In5 -2.59 -2.29 -1.80", "P6 -0.29 -0.96 -1.95", "Cl 1.33 1.61 0.00", "Cl 2.67 -0.83 2.34", "Cl -0.31 -2.10 2.99", "Cl 1.49 -3.29 0.47", "P -4.48 -0.66 -1.49", "P -2.39 -3.83 -3.82", "In 2.00 -2.13 -2.14", "In -0.30 0.70 -3.93", "In 1.75 3.89 -2.13"]}, "run_times": ["the ground state of a slab in VASP, in PBEsol and then r²SCAN, with its answer to a field (68 atoms): 745 s on 16 vCPUs (Intel Xeon).", "the ground state of a slab in VASP, in PBEsol and then r²SCAN and then HSE06 (68 atoms): 3,142 s on 16 vCPUs (Intel Xeon).", "a core hole of a slab in VASP, in PBEsol and then r²SCAN, 6 runs (68 atoms): 371 to 653 s each on 16 vCPUs (AMD EPYC, Intel Xeon).", "a core hole of a slab in VASP, in PBEsol and then r²SCAN and then HSE06, 6 runs (68 atoms): 865 to 1,874 s each on 16 vCPUs (AMD EPYC, Intel Xeon)."]}